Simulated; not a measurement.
{"formula": "NaLaW2O8", "space_group": "I-4", "property": "spin–orbit splittings at the band edges", "method": {"name": "r²SCAN with spin–orbit coupling", "program": "dft", "known_error": "In our tests on 11 semiconductors with no atom heavier than tellurium, r²SCAN's split-off energies were typically 5% under the measured ones (in Carrier and Wei, arXiv:cond-mat/0403409), while its gaps are usually too narrow, and its spin splittings have had only one test against measurement (Sakano et al., arXiv:1205.3005)."}, "notes": ["The bands, and so the gap, were made self-consistent with spin–orbit coupling, with no atom moved.", "Coordinates of k are in the reciprocal axes of the conventional cell.", "The remaining notes are on the crystal's structure and ground state.", "In a wide-gap oxide of Ti, V, Nb, Ta, Mo or W, the gap in r²SCAN is typically 0 to 15% below the measured edge of absorption, by our tests."], "values": {"r²SCAN_gap_without_the_coupling_eV": 4.63, "r²SCAN_gap_with_the_coupling_eV": 4.58, "valence_top_at": "Γ", "conduction_bottom_at": "zone-boundary point k = (0, 0, 1)", "valence_spin_splitting_meV": 0, "valence_spin_splitting_coefficient_α_eV_Å": "under 0.05", "conduction_spin_splitting_meV": 0, "conduction_spin_splitting_coefficient_α_eV_Å": "under 0.05"}, "measured": ["Measured on NaLa(WO4)2 (I41/a): optical gap 4.07 eV (powder, UV absorption spectroscopy)."], "structure": {"cell": {"a": 5.362, "c": 11.568}, "sites": [["Na", "2a", 0, 0, 0], ["La", "2c", 0, 0.5, 0.25], ["W", "2b", 0, 0, 0.5], ["W", "2d", 0, 0.5, 0.75], ["O", "8g", 0.1449, 0.2344, 0.4132], ["O", "8g", 0.1498, 0.7375, 0.8333]], "relaxed_in": "r²SCAN", "starting_structure": "a calculated one from the Materials Project"}, "ground_state": {"method": "r²SCAN", "program": "dft", "energy_above_hull_meV_per_atom": 0, "magnetic_order": "none"}, "notes_on_the_results": {"notes": ["Without the coupling, neither edge is a threefold level that lies clear of the other bands, so no split-off energy is given.", "Spins at the valence edge: the band's two branches lie within 1 meV of each other. Near Γ they have no splitting that is linear in k, or one with a coefficient under 0.05 eV Å.", "Spins at the conduction edge: the band's two branches lie within 1 meV of each other. Near the zone-boundary point k = (0, 0, 1) they have no splitting that is linear in k, or one with a coefficient under 0.05 eV Å. The fit gives about 0.010, which is too small to be resolved here."]}, "run_times": {"this_property": ["r²SCAN+SOC single point with band energies (12 atoms, 75 k-points, with a search for the band edges over many further k-points): 15 s on 16 vCPUs (AMD EPYC)."]}}